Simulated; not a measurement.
{"formula": "RbGdMgTe3", "space_group": "Cmcm", "property": "magnetic ground state among collinear orders", "method": {"name": "r²SCAN+rVV10", "program": "dft", "known_error": "On compounds whose moments are Gd's in our tests, it told rightly whether a magnet has a net moment or is an antiferromagnet in 74 of 88, and gave a net moment to 14 of the 68 antiferromagnets. Its competing phases and elements may have used any of our builds. Put on one zero, their energies agreed within 0.13 meV per atom in nine of ten, but about one magnetic run in fifty ended in another state."}, "notes": ["The moments are spins alone, and a site's is that within a sphere whose radius is about 0.4 of its atom's shortest bond.", "The values with spin–orbit coupling rest on a further run, with no atom moved and the spins started along c. All the others leave it out.", "The gap in r²SCAN+rVV10 is typically 20 to 30% too narrow, by our tests.", "With spin–orbit coupling a gap in r²SCAN+rVV10 is usually too narrow, so it needn't be nearer the real one than the gap without."], "caution": "Some of these results are doubtful; see the notes after them.", "values": {"magnetic_order": "antiferromagnetic", "kind_of_order_is_decided_in_this_method": true, "net_moment_μB_per_formula_unit": 0.0, "site_moments_μB": {"Gd": [7.03, -7.03]}, "with_spin_orbit": {"sizes_of_spin_moments_μB": {"Gd": 7.0}}, "without_it_on_the_same_k_points": {"sizes_of_spin_moments_μB": {"Gd": 7.03}}, "list_of_orders": [{"order": "the ground state's order (spins opposed in all of the Gd–Gd pairs at 4.52 Å, all at 5.93 Å and half at 8.29 Å)", "energy_meV_per_magnetic_atom": -2.3}, {"order": "spins opposed in all of the Gd–Gd pairs at 4.52 Å, half at 5.93 Å and half at 8.29 Å", "energy_meV_per_magnetic_atom": -1.5}, {"order": "spins opposed in none of the Gd–Gd pairs at 4.52 Å, all at 5.93 Å and all at 8.29 Å", "energy_meV_per_magnetic_atom": -1.3}, {"order": "spins opposed in none of the Gd–Gd pairs at 4.52 Å, all at 5.93 Å and none at 8.29 Å", "energy_meV_per_magnetic_atom": -1.3}, {"order": "parallel spins", "energy_meV_per_magnetic_atom": 0}]}, "structure": {"cell": {"a": 4.521, "b": 15.958, "c": 11.864}, "sites": [["Rb", "4c", 0, 0.2528, 0.25], ["Gd", "4a", 0, 0, 0], ["Mg", "4c", 0, 0.5374, 0.25], ["Te", "4c", 0, 0.9329, 0.25], ["Te", "8f", 0, 0.3706, 0.5542]], "relaxed_in": "r²SCAN+rVV10", "starting_structure": "a calculated one, made by putting other elements into a structure from the Materials Project or the Crystallography Open Database and relaxing it with the learned potential PET-OMat"}, "ground_state": {"method": "r²SCAN+rVV10", "program": "dft", "energy_above_hull_meV_per_atom": 9}, "notes_on_the_results": {"notes": ["By their coarse meshes of k-points, the list's energies can be several meV off.", "Spins are opposed in all of the Gd–Gd pairs at 4.52 Å and in all at 5.93 Å. The spins form alternating (112) layers, 3.5 Å apart. The pairs that Te bridges at over 140° are Gd–Te–Gd at 5.93 Å (140°), all opposed.", "This is the lowest state found from nine collinear starts. The list's distances and energies, per Gd, are from rougher runs with fewer k-points, on the structure relaxed from parallel spins. With the full k-points, and relaxed only where that promised a gain, this state lies 1.9 meV per Gd below parallel spins. Relaxing this order promised next to no gain, so its structure is the one to which the parallel start relaxed. The list leaves out further states, from −1.0 up.", "The ground state's band edges weren't searched for again with spin–orbit coupling, so its gap with that may be too wide."]}}